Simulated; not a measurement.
{"formula": "AgRuO3", "space_group": "R-3", "property": "Raman spectrum", "method": {"name": "harmonic modes at Γ, from force constants by displacements in r²SCAN", "program": "The DFT code, with our own scripts for the modes and their symmetries", "known_error": "In our tests on 11 magnets with a gap, ten of them with a U, half of 62 measured Raman lines were met within 1.2%, and nine in ten within 3.8%."}, "notes": ["Only a few kinds of bond are examined in naming a mode's motion, so it may also stretch others.", "Scattering by magnons is left out.", "The remaining notes are on the crystal's structure and ground state.", "r²SCAN can choose the wrong magnetic order, or give one to a crystal that really has none."], "caution": "Some of these results are doubtful; see the notes after them.", "structure": {"cell": {"a": 5.244, "c": 15.988}, "sites": [["Ag", "6c", 0, 0, 0.1382], ["Ru", "6c", 0, 0, 0.3377], ["O", "18f", 0.0065, 0.3843, 0.9334]], "relaxed_in": "r²SCAN", "starting_structure": "a calculated one from the Open Quantum Materials Database"}, "values": {"lines_allowed_by_symmetry": 10, "strongest_line_cm-1": null, "strongest_line_percent_of_area": null, "strongest_line_efficiency_1e-9_per_cm_per_sr": null, "total_efficiency_1e-9_per_cm_per_sr": null, "lines": [{"frequency_cm-1": 89, "symmetry": "Ag", "kinetic_energy_and_motion": "Ag 97%"}, {"frequency_cm-1": 92, "symmetry": "Eg", "kinetic_energy_and_motion": "Ag 99%"}, {"frequency_cm-1": 171, "symmetry": "Ag", "kinetic_energy_and_motion": "Ru 94%"}, {"frequency_cm-1": 206, "symmetry": "Eg", "kinetic_energy_and_motion": "O 91%"}, {"frequency_cm-1": 318, "symmetry": "Eg", "kinetic_energy_and_motion": "Ru 80%, O 20%"}, {"frequency_cm-1": 332, "symmetry": "Ag", "kinetic_energy_and_motion": "O 99%"}, {"frequency_cm-1": 459, "symmetry": "Ag", "kinetic_energy_and_motion": "O 96%; stretches Ru–O"}, {"frequency_cm-1": 507, "symmetry": "Eg", "kinetic_energy_and_motion": "O 99%; stretches Ru–O"}, {"frequency_cm-1": 555, "symmetry": "Eg", "kinetic_energy_and_motion": "O 90%; stretches Ru–O"}, {"frequency_cm-1": 591, "symmetry": "Ag", "kinetic_energy_and_motion": "O 100%; stretches Ru–O"}], "optical_modes_by_where_symmetry_allows_them": {"Raman": "5Ag + 5Eg", "infrared": "4Au + 4Eu"}}, "ground_state": {"method": "r²SCAN", "program": "dft", "energy_above_hull_meV_per_atom": 0, "magnetic_order": "antiferromagnetic"}, "notes_on_the_results": {"notes": ["The lines' areas aren't calculated. The DFT code gives a magnet's only in a GGA, and in PBEsol without a U this one has no gap, or almost none.", "In its harmonic spectrum, by frozen waves, a mode at Γ or on the zone's boundary is too soft, beside the calculation's noise, to be sure of its frequency or that it's real.", "The remaining notes are on the crystal's structure and ground state.", "Without a U, the gap in r²SCAN of a compound with moments on an open d shell can be several times too narrow.", "The ground state leaves out spin–orbit coupling, which is strong on Ru, and can change or remove the moments, and with them the order and any gap."]}, "run_times": {"this_property": ["r²SCAN finite-difference Γ-point phonons with their ground state (10 atoms, 320 k-points, spin-polarised): 7.7 min on 16 vCPUs (Intel Xeon).", "PBEsol single point (10 atoms, 81 k-points, spin-polarised): 10 s on 4 vCPUs (Intel Xeon).", "Together these used 2.1 vCPU-hours."]}}